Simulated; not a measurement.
{"formula": "Ca2NiMnO6", "space_group": "P312", "property": "lattice thermal conductivity", "of": {"temperature_K": 600}, "method": {"name": "the phonons' Boltzmann equation with three-phonon, four-phonon and isotope scattering but none by spins, and wave-like tunnelling between branches, on forces from r²SCAN+U", "program": "The DFT code, phono3py 4.13 and FourPhonon 1.3, with our own scripts for the force constants", "known_error": "In our test of r²SCAN near 300 K on 44 crystals that are bonded in three dimensions, it lay typically 13% above single crystals' measured values and 50% above polycrystals', and one in ten was off by a factor of 2. None of those was a metal or a magnet, or held hydrogen."}, "notes": ["The crystal is taken as perfectly ordered, and any mixing of its elements on one kind of site, as in a solid solution, would usually lower the conductivity, and greatly if their masses differ widely.", "The conductivity is a mean over directions, for the perfect lattice as it is at 0 K, whether or not that survives to this temperature.", "The force constants were fitted to the forces in 142 randomly displaced supercells, with Born charges found by perturbation theory with PBEsol+U, on the crystal as relaxed in that, with a U of 3.9 eV on Mn and 6.2 eV on Ni.", "The forces are those of the ferromagnetic state that was calculated, at 0 K. Heat that the spins carry is left out, and so is their scattering of phonons. That scattering would lower the lattice's part, above all where the spins are disordered. In our test at 300 K, MnF₂, MnO and MnTe, and NiO and Fe₂O₃ with a U, came out at 0.7 to 1.4 times their measured conductivities, but Cr₂O₃ at 3.4 times.", "The strongest bonds set the cubic forces' share, which says little of a loosely held atom.", "The carriers' medians are weighted by the heat that each mode carries, and that of the free path needn't be the product of the other two. These medians follow whichever modes still carry the heat, so more scattering can raise them.", "The carriers' speed along a direction is only its part that way, and the figures that name no direction are of the mean.", "Branches are counted from the lowest at each wavevector.", "The phonons' mesh has 891 wavevectors, and a listed mode's share of the heat is that of all its equivalent wavevectors together. The modes nearest Γ also stand for the longer waves that the mesh misses, so their shares, and those of the lowest frequencies, depend on the mesh.", "Tunnelling between branches is in the conductivity, and is left out of the shares of the heat and of the medians.", "An element's sites are numbered in the order in which the structure lists them.", "The heat capacity and the diffusivity too are the vibrations' alone.", "Wavevectors q are in the reciprocal axes of the conventional cell.", "The remaining notes are on the crystal's structure and ground state.", "In our tests on oxides, the gap in r²SCAN with a U missed measured ones by 0.5 eV on average, and was about as often too wide as too narrow.", "r²SCAN+U can choose the wrong magnetic order, or give one to a crystal that really has none."], "caution": "The crystal's structure or ground state is in some doubt; see the notes after the results.", "structure": {"cell": {"a": 5.423, "c": 4.88}, "sites": [["Ca", "1a", 0, 0, 0], ["Ca", "1d", "1/3", "2/3", 0.5], ["Ni", "1e", "2/3", "1/3", 0], ["Mn", "1f", "2/3", "1/3", 0.5], ["O", "6l", 0.4012, 0.0679, 0.2479]], "relaxed_in": "r²SCAN+U (U = 2.4 eV on Ni and 1.7 eV on Mn)", "starting_structure": "a calculated one from the Alexandria database"}, "values": {"conductivity_W_per_m_K": 7.8, "conductivity_by_axis_W_per_m_K": {"a": 3.3, "b": 3.3, "c": 17}, "isotopically_pure_conductivity_W_per_m_K": 7.8, "conductivity_in_100_nm_grains_W_per_m_K": 6.4, "conductivity_by_axis_within_one_100_nm_grain_W_per_m_K": {"a": 2.6, "b": 2.6, "c": 14}, "frequency_below_which_heat_is_carried_in_100_nm_grains_cm-1": {"50%": 119, "90%": 334}, "percent_of_heat_by_the_lowest_three_branches_in_100_nm_grains": 69, "lattice_thermal_diffusivity_mm2_per_s": 2.5, "isochoric_heat_capacity_MJ_per_m3_K": 3.07, "heat_carriers": {"median_free_path_nm": 20, "median_speed_km_per_s": 4.6, "median_lifetime_ps": 3.3, "percent_of_heat_capacity_that_carries_half_the_heat": 1.6}, "heat_carriers_along_the_best_direction": {"median_speed_km_per_s": 5.8, "median_lifetime_ps": 3.3, "percent_of_heat_capacity_that_carries_half_the_heat": 1.2}, "heat_carriers_along_the_worst_direction": {"median_speed_km_per_s": 2.6, "median_lifetime_ps": 3.8, "percent_of_heat_capacity_that_carries_half_the_heat": 0.49}, "frequency_below_which_heat_is_carried_cm-1": {"50%": 116, "90%": 280}, "percent_of_heat_by_frequency_cm-1": {"0 to 50": 9, "50 to 100": 36, "100 to 150": 31, "150 to 200": 10, "200 to 250": 4, "250 to 300": 3, "300 to 350": 1, "350 to 400": 2, "400 to 450": 2, "over 450": 4}, "percent_of_heat_by_branch": {"1": 24, "2": 29, "3": 21, "4": 9, "5": 1, "6": 2, "7 to 30": 14}, "modes_that_carry_the_most_heat": [{"branch": 2, "at": "q = (1/9, 0, 1/11)", "equivalent_wavevectors": 12, "frequency_cm-1": 45, "speed_km_per_s": 4.3, "lifetime_ps": 20, "percent_of_heat": 3.6}, {"branch": 3, "at": "q = (1/9, 0, 1/11)", "equivalent_wavevectors": 12, "frequency_cm-1": 70, "speed_km_per_s": 7.4, "lifetime_ps": 6.6, "percent_of_heat": 3.5}, {"branch": 3, "at": "q = (1/9, 0, 0)", "equivalent_wavevectors": 6, "frequency_cm-1": 52, "speed_km_per_s": 6.5, "lifetime_ps": 10, "percent_of_heat": 2.6}, {"branch": 3, "at": "q = (0, 0, 1/11)", "equivalent_wavevectors": 2, "frequency_cm-1": 55, "speed_km_per_s": 8.5, "lifetime_ps": 20, "percent_of_heat": 2.3}, {"branch": 2, "at": "q = (2/9, 0, 1/11)", "equivalent_wavevectors": 12, "frequency_cm-1": 69, "speed_km_per_s": 6.0, "lifetime_ps": 7.2, "percent_of_heat": 2.0}, {"branch": 1, "at": "q = (1/9, 0, 0)", "equivalent_wavevectors": 6, "frequency_cm-1": 25, "speed_km_per_s": 3.0, "lifetime_ps": 30, "percent_of_heat": 1.6}, {"branch": 1, "at": "q = (1/3, 1/9, 1/11)", "equivalent_wavevectors": 12, "frequency_cm-1": 70, "speed_km_per_s": 7.0, "lifetime_ps": 4.6, "percent_of_heat": 1.6}, {"branch": 1, "at": "q = (1/3, 2/9, 1/11)", "equivalent_wavevectors": 12, "frequency_cm-1": 69, "speed_km_per_s": 7.1, "lifetime_ps": 4.2, "percent_of_heat": 1.5}], "heat_capacity_weighted_anharmonic_linewidth_percent_of_frequency": 2.9, "cubic_forces_at_classical_thermal_displacements_percent_of_harmonic": 20, "four_phonon_percent_of_heat_carrying_phonons_scattering": 12, "tunnelling_percent_of_conductivity": 7}, "ground_state": {"method": "r²SCAN+U", "program": "dft", "energy_above_hull_meV_per_atom": 23, "magnetic_order": "ferromagnetic", "kind_of_order_is_decided_in_this_method": false}, "notes_on_the_results": {"notes": ["The conductivity would be 14% higher without four-phonon scattering, and unchanged in the relaxation-time approximation.", "Our own correction for the longest sound waves, which phono3py's mesh samples poorly, gives 6% of the conductivity.", "The grains' walls are taken to scatter every phonon. The conductivity in grains includes 0.52 W/(m K) of tunnelling, which was calculated again with the walls' scattering added to the modes' widths. The values by axis within one grain include tunnelling.", "Tunnelling isn't calculated again for the mean values without four-phonon scattering and with one isotope of each element, but is held at 0.52 W/(m K).", "By the fitted force constants, the lowest optical mode at Γ is 81 cm⁻¹, with 52% of its kinetic energy on O and 38% on Ca (20% on Ca2 and 18% on Ca1); and the lowest mode of the waves that double the cell, at M, is 42 cm⁻¹, with 54% of its kinetic energy on O, 23% on Ni and 23% on Mn. A mode can be low because its atoms are heavy, so these shares needn't show which atom is held most loosely.", "A separate calculation of its harmonic spectrum, by frozen waves, found no imaginary mode at its own wavevectors.", "The remaining notes are on the crystal's structure and ground state.", "The magnetic order is undecided, since the lowest states are too close to rank with confidence.", "The gap depends on the order: in r²SCAN+U and on the same k-points, another state, with opposed spins and no net moment, has a gap that is 0.05 eV wider."]}, "run_times": {"this_property": ["Drawing of randomly displaced supercells: 2 s on 4 vCPUs (Intel Xeon).", "r²SCAN+U single point, 146 runs (spin-polarised): from 9 s (30 atoms, 18 k-points) to 46 s (50 atoms, 30 k-points) on 16 vCPUs (AMD EPYC), summing to 48 min.", "PBEsol+U single point, 2 runs (10 atoms, spin-polarised): 10 s (96 k-points) and 20 s (392 k-points) on 4 vCPUs (AMD EPYC).", "PBEsol+U relaxation (10 atoms, 96 k-points, spin-polarised, 5 steps): 15 s on 4 vCPUs (AMD EPYC).", "PBEsol+U single point with band energies, 3 runs (10 atoms, 392 k-points, spin-polarised): from 15 s (bands at 12 k-points) to 33 s (bands at 83 k-points) on 4 vCPUs (AMD EPYC), summing to 66 s.", "PBEsol+U DFPT permittivity and Born charges with their ground state (10 atoms, 150 k-points, further k-points of its own for the field's response, spin-polarised): 24 s on 16 vCPUs (AMD EPYC).", "phono3py and FourPhonon, phonon Boltzmann transport with three-phonon scattering and randomly sampled four-phonon processes, after a fit of force constants to given forces (10 atoms, 891 three-phonon q-points): 4.6 min on 16 vCPUs (AMD EPYC).", "Together these used 14 vCPU-hours."]}}